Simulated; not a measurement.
{"formula": "RbPb2PuO6", "space_group": "R3", "property": "refractive index and optical absorption", "method": {"name": "r²SCAN by independent particles, moved to HSE06's gap, without excitons, local fields, phonons or spin–orbit coupling", "program": "dft", "known_error": "We have no test on magnets, and in our tests on 54 other crystals with direct gaps over 1.2 eV, it missed the refractive index measured below the gap by 3% on average."}, "notes": ["In a magnet one shift for all transitions is crude, and those within an ion's own shell, which colour many such crystals, are missing. With Pb and Pu, spin–orbit coupling could lower the edge by anything from almost nothing to about 1.2 eV, and no value from this spectrum is corrected for that. If p, d or f levels of Pb and Pu form a band edge, spin–orbit coupling mixes them, which can brighten a weak or forbidden transition, though not one that parity forbids. r²SCAN misplaces the f levels of Pu, so the transitions from or to them are unreliable.", "Spin–orbit coupling, which is left out, splits a partly filled f shell, and may change the gap and this spectrum markedly.", "The onsets share the error of HSE06's gap. We have no test on such magnets, and in our tests on four magnetic dioxides of actinides HSE06 missed the measured gap by 0.3 eV on average.", "The remaining notes are on the crystal's structure and ground state.", "A partly filled 5f shell has several states in r²SCAN, and a calculation can end in one that is up to 0.1 eV per atom above the lowest, with another gap and another ranking of the magnetic orders.", "r²SCAN puts the filled 5f levels of plutonium too high and the empty ones too low, so the real gap may be much wider than r²SCAN's, as it was by 1.5 to 2 eV in our tests of three dioxides.", "With spin–orbit coupling a gap in r²SCAN is usually too narrow, so it needn't be nearer the real one than the gap without.", "r²SCAN can choose the wrong magnetic order, or give one to a crystal that really has none."], "caution": "Some of these results are doubtful; see the notes after them.", "structure": {"cell": {"a": 6.201, "c": 16.55}, "sites": [["Rb", "3a", 0, 0, 0], ["Pb", "3a", 0, 0, 0.2131], ["Pb", "3a", 0, 0, 0.7387], ["Pu", "3a", 0, 0, 0.5288], ["O", "9b", 0.0076, 0.2802, 0.4636], ["O", "9b", 0.0982, 0.704, 0.27]], "relaxed_in": "r²SCAN", "starting_structure": "a calculated one from the Alexandria database"}, "values": {"refractive_index_at_long_wavelengths": 2.33, "electronic_permittivity": 5.41, "refractive_index_at_589_nm": 2.57, "refractive_index_at_589_nm_by_polarisation": {"across c": 2.66, "along c": 2.39}, "birefringence_at_long_wavelengths": 0.162, "birefringence_at_589_nm": 0.271, "abbe_number": null, "onset_of_direct_absorption_at_1_per_μm_eV": 2.51, "onset_above_band_gap_eV": 0.21, "onset_of_direct_absorption_at_10_per_μm_eV": 2.64, "direct_absorption_at_589_nm_per_μm": 0, "efficiency_of_an_ideal_solar_cell_0.5_μm_thick_by_direct_absorption_percent": 11.3}, "ground_state": {"method": "r²SCAN", "program": "dft", "energy_above_hull_meV_per_atom": 123, "magnetic_order": "antiferromagnetic"}, "notes_on_the_results": {"notes": ["Every transition is moved up by 0.82 eV, which makes the least direct gap 2.46 eV, as in HSE06. The band gap in HSE06 is 2.31 eV, and without phonons nothing is absorbed between the two.", "The transition across r²SCAN's least direct gap is weak: its Kane energy 2|p|²/m is 0.01 eV, as a mean over polarisations. The first transition at that point whose mean Kane energy is 1 eV or more lies 3.01 eV higher.", "The polarisations' onsets lie close together: their spread, from where one reaches 1 per μm to where all do, is 0.03 eV.", "Up to 9 eV, the mean ε₂, smoothed by 0.1 eV, has 5 peaks, of which the lowest in energy and the most prominent are 3.5 at 2.9 eV, 5.4 at 3.7 eV, 6.9 at 5.8 eV and 8.5 at 6.8 eV.", "The mean index rises by 0.5510 from 656 to 486 nm, for an Abbe number of 2.9, which doesn't count, since the crystal absorbs at or near those wavelengths.", "Sunlight (AM1.5G) offers 8.8 mA/cm² above the band gap of 2.31 eV, of which a film 500 nm thick on a mirror, with no reflection at its front, absorbs 6.1 by direct transitions. With only the radiative loss of a perfect absorber with that gap, a film's efficiency would be 11.3%.", "The order of its spins splits polarisations that the given structure makes alike, so the spread of the onsets is unsure, and the birefringence may owe something to that order.", "The remaining notes are on the crystal's structure and ground state.", "The ground state's moments on plutonium are the spins alone, without the orbital moments that spin–orbit coupling brings. The real moments on plutonium, and their order, may be quite different, or they may vanish."]}, "run_times": {"this_property": ["HSE06 single point with band energies, 2 runs (20 atoms, 24 k-points, bands at 4 k-points, spin-polarised): 17 to 25 min each on 16 vCPUs (Intel Xeon).", "PBEsol+U single point, 2 runs (20 atoms, 12 k-points, spin-polarised): 36 to 46 s each on 4 vCPUs (Intel Xeon).", "PBEsol+U search for the lowest filling of the orbitals (20 atoms, 12 k-points, spin-polarised, light settings): 45 s on 4 vCPUs (Intel Xeon).", "r²SCAN single point with independent-particle optics, 2 runs (20 atoms, 108 k-points, spin-polarised): 2.6 min (1 k-point for the optics, 56 empty bands) and 1.7 h (97 empty bands, k·p interpolation between the k-points) on 16 vCPUs (Intel Xeon).", "Together these used 38 vCPU-hours."]}}